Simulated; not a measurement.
{"formula": "Zn2VO3(PO4)", "space_group": "Cm", "property": "infrared spectrum", "method": {"name": "r²SCAN, from the harmonic vibrations at Γ and the Born charges", "program": "dft", "known_error": "In our tests of r²SCAN on 200 measured infrared and Raman lines of 41 crystals, half of the frequencies were within 1.6% and nine in ten within 7%, soft ones worst, but no intensity was compared with a measurement."}, "notes": ["By symmetry, the optical modes are 17A′ + 13A″, seen in both Raman and infrared spectra.", "Only a few kinds of bond are examined in naming a mode's motion, so it may also stretch others.", "The lines are at their harmonic, transverse frequencies. Stability away from Γ wasn't calculated. Intensities are areas, averaged over directions and for a mole of the formula as it's written. A relative one has the largest as 100. Brackets give the direction of the field that is absorbed. Only the main shares of the kinetic energy are given.", "The remaining notes are on the crystal's structure and ground state.", "In our tests on thirteen oxides of pentavalent V, the gap in r²SCAN was from 13% narrower than the measured one to 30% wider, and more often wider."], "caution": "Some of these results are doubtful; see the notes after them.", "values": {"infrared_active_lines": 30, "strongest_line_cm-1": 821, "its_intensity_km_per_mol": 1768, "total_intensity_km_per_mol": 10763, "highest_polar_longitudinal_frequency_cm-1": 1133, "lines": [{"frequency_cm-1": 78, "symmetry": "A″ (∥ b)", "relative_intensity": 1, "raman_active": true, "kinetic_energy": "Zn 51%, O 46%"}, {"frequency_cm-1": 109, "symmetry": "A′ (⊥ b)", "relative_intensity": 20, "raman_active": true, "kinetic_energy": "Zn 58%, O 26%"}, {"frequency_cm-1": 111, "symmetry": "A″ (∥ b)", "relative_intensity": 4, "raman_active": true, "kinetic_energy": "Zn 64%, O 31%"}, {"frequency_cm-1": 143, "symmetry": "A″ (∥ b)", "relative_intensity": 0, "raman_active": true, "kinetic_energy": "Zn 46%, O 39%"}, {"frequency_cm-1": 159, "symmetry": "A′ (⊥ b)", "relative_intensity": 4, "raman_active": true, "kinetic_energy": "Zn 71%, O 20%"}, {"frequency_cm-1": 167, "symmetry": "A″ (∥ b)", "relative_intensity": 0, "raman_active": true, "kinetic_energy": "O 60%, Zn 38%"}, {"frequency_cm-1": 185, "symmetry": "A′ (⊥ b)", "relative_intensity": 8, "raman_active": true, "kinetic_energy": "O 78%, Zn 18%"}, {"frequency_cm-1": 193, "symmetry": "A″ (∥ b)", "relative_intensity": 5, "raman_active": true, "kinetic_energy": "O 80%, Zn 18%"}, {"frequency_cm-1": 225, "symmetry": "A′ (⊥ b)", "relative_intensity": 23, "raman_active": true, "kinetic_energy": "O 40%, Zn 38%"}, {"frequency_cm-1": 268, "symmetry": "A″ (∥ b)", "relative_intensity": 10, "raman_active": true, "kinetic_energy": "O 74%, Zn 16%"}, {"frequency_cm-1": 295, "symmetry": "A′ (⊥ b)", "relative_intensity": 0, "raman_active": true, "kinetic_energy": "O 63%, Zn 16%"}, {"frequency_cm-1": 314, "symmetry": "A′ (⊥ b)", "relative_intensity": 2, "raman_active": true, "kinetic_energy": "O 80%, V 18%"}, {"frequency_cm-1": 319, "symmetry": "A″ (∥ b)", "relative_intensity": 0, "raman_active": true, "kinetic_energy": "O 71%, V 21%"}, {"frequency_cm-1": 320, "symmetry": "A′ (⊥ b)", "relative_intensity": 48, "raman_active": true, "kinetic_energy": "O 62%, V 33%"}, {"frequency_cm-1": 374, "symmetry": "A″ (∥ b)", "relative_intensity": 0, "raman_active": true, "kinetic_energy": "O 85%"}, {"frequency_cm-1": 376, "symmetry": "A′ (⊥ b)", "relative_intensity": 4, "raman_active": true, "kinetic_energy": "O 90%"}, {"frequency_cm-1": 404, "symmetry": "A′ (⊥ b)", "relative_intensity": 9, "raman_active": true, "kinetic_energy": "O 72%, V 15%"}, {"frequency_cm-1": 422, "symmetry": "A″ (∥ b)", "relative_intensity": 1, "raman_active": true, "kinetic_energy": "O 87%"}, {"frequency_cm-1": 438, "symmetry": "A′ (⊥ b)", "relative_intensity": 11, "raman_active": true, "kinetic_energy": "O 91%"}, {"frequency_cm-1": 482, "symmetry": "A″ (∥ b)", "relative_intensity": 0, "raman_active": true, "kinetic_energy": "O 91%"}, {"frequency_cm-1": 527, "symmetry": "A′ (⊥ b)", "relative_intensity": 4, "raman_active": true, "kinetic_energy": "O 70%, P 29%"}, {"frequency_cm-1": 552, "symmetry": "A″ (∥ b)", "relative_intensity": 8, "raman_active": true, "kinetic_energy": "O 77%, P 21%"}, {"frequency_cm-1": 643, "symmetry": "A′ (⊥ b)", "relative_intensity": 7, "raman_active": true, "kinetic_energy": "O 46%, P 43%"}, {"frequency_cm-1": 796, "symmetry": "A′ (⊥ b)", "relative_intensity": 55, "raman_active": true, "kinetic_energy": "O 90%"}, {"frequency_cm-1": 821, "symmetry": "A′ (⊥ b)", "relative_intensity": 100, "raman_active": true, "kinetic_energy": "O 69%, V 28%"}, {"frequency_cm-1": 829, "symmetry": "A″ (∥ b)", "relative_intensity": 94, "raman_active": true, "kinetic_energy": "O 67%, V 32%"}, {"frequency_cm-1": 953, "symmetry": "A′ (⊥ b)", "relative_intensity": 47, "raman_active": true, "kinetic_energy": "O 72%, P 27%", "motion": "stretches P–O"}, {"frequency_cm-1": 1019, "symmetry": "A′ (⊥ b)", "relative_intensity": 30, "raman_active": true, "kinetic_energy": "O 88%", "motion": "stretches P–O"}, {"frequency_cm-1": 1043, "symmetry": "A′ (⊥ b)", "relative_intensity": 67, "raman_active": true, "kinetic_energy": "O 75%, P 24%", "motion": "stretches P–O"}, {"frequency_cm-1": 1061, "symmetry": "A″ (∥ b)", "relative_intensity": 45, "raman_active": true, "kinetic_energy": "O 59%, P 41%", "motion": "stretches P–O"}]}, "structure": {"cell": {"a": 6.43, "b": 8.359, "c": 4.78, "beta": 104.33}, "sites": [["Zn", "4b", 0, 0.1913, 0], ["V", "2a", 0.2612, 0, 0.596], ["P", "2a", 0.7231, 0, 0.4063], ["O", "2a", 0.1135, 0, 0.2444], ["O", "2a", 0.5249, 0, 0.5378], ["O", "2a", 0.9164, 0, 0.6752], ["O", "4b", 0.221, 0.3487, 0.2261], ["O", "4b", 0.2645, 0.1706, 0.7902]], "relaxed_in": "r²SCAN", "starting_structure": "a calculated one from the Open Quantum Materials Database"}, "ground_state": {"method": "r²SCAN", "program": "dft", "energy_above_hull_meV_per_atom": 6, "magnetic_order": "none"}, "notes_on_the_results": {"notes": ["The second strongest line, at 829 cm⁻¹, is 94% as strong as the strongest, so a small error could make them change places.", "The Born charges, as means over directions and each element's atoms, are 2.60 for Zn, 4.51 for V, 4.34 for P and −2.01 for O. A line's dipole needn't follow from the mean Born charges, since their principal values run from −5.30 to −0.70 for O."]}, "run_times": {"this_property": ["r²SCAN DFPT Γ-point phonons, permittivity and Born charges with their ground state (11 atoms, 147 k-points, further k-points of its own for the field's response): 60 s on 16 vCPUs (Intel Xeon)."]}}